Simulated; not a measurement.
{"formula": "KCrHfS4", "space_group": "P2/m", "property": "band gap", "method": {"name": "HSE06, without phonons or spin–orbit coupling, but for the values that name the coupling", "program": "dft", "known_error": "In our tests on 44 magnetic insulators of 3d metals, HSE06 missed the measured gap, mostly an edge of absorption, by 0.7 eV on average, and was usually too wide."}, "notes": ["Whether the gap is direct is judged in the zone of the magnetic cell, which is twice as large as the crystal's primitive cell and folds its bands.", "HSE06 can open a false gap in a magnetic chalcogenide, pnictide or intermetallic compound of V, Cr, Fe, Co or Ni that is really a metal, or make a real gap far too wide: in one of our tests three times the measured one.", "That is with the moments along c, and is only an estimate, since a magnet's band edges may be other states in the two methods.", "The remaining notes are on the crystal's structure and ground state.", "r²SCAN can choose the wrong magnetic order, or give one to a crystal that really has none."], "values": {"band_gap_eV": 2.2, "gap_type": "indirect, but nearly direct", "least_direct_gap_eV": 2.22, "band_gap_with_spin_orbit_eV": 2.19}, "structure": {"cell": {"a": 6.136, "b": 3.641, "c": 7.65, "beta": 91.79}, "sites": [["K", "1a", 0, 0, 0], ["Cr", "1c", 0, 0, 0.5], ["Hf", "1h", 0.5, 0.5, 0.5], ["S", "2m", 0.3336, 0, 0.6853], ["S", "2n", 0.1456, 0.5, 0.3227]], "relaxed_in": "r²SCAN", "starting_structure": "a calculated one, made by putting other elements into a structure from the Materials Project or the Crystallography Open Database and relaxing it with the learned potential PET-OMat"}, "ground_state": {"method": "r²SCAN", "program": "dft", "energy_above_hull_meV_per_atom": 0, "band_gap_eV": 1.67, "band_gap_with_spin_orbit_eV": 1.66, "magnetic_order": "antiferromagnetic"}, "notes_on_the_results": {"notes": ["The gap with spin–orbit coupling is HSE06's, less the 0.01 eV that the coupling takes from the gap in r²SCAN on this structure."]}, "run_times": {"this_property": ["HSE06 single point with band energies (14 atoms, 30 k-points, bands at 9 k-points, spin-polarised): 37 s on 16 vCPUs (AMD EPYC)."]}}